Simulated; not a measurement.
{"series": "Scattering at Al3Ti(112), with adsorbed oxygen", "what_changes": "its amount", "about": "These values are gathered from the members' own records, and the series may have further members that aren't given here. A pair of members is compared in the methods that have both. The methods disagree on it if two put it in opposite orders, each by more than any stated margin, and it's otherwise too close to tell if one is within that margin. Signs are counted likewise. A percentage is null where the mean size is within the margin. Agreement between methods doesn't show that they're right.", "quantities": [{"quantity": "drift_lost", "methods_and_checks": ["Plane-wave PAW DFT in the DFT code gave the probabilities with which the face reflects each Bloch state at the Fermi level of a half-infinite crystal into each other one. Boltzmann's equation then gave what that costs a current along the face, with the crystal's own band velocities and one mean free path for all states. Nothing is fitted. Structures were relaxed in r²SCAN (with rVV10 under a sheet), in cells about 1 nm wide, but for steps and ordered layers. A learned potential first relaxed any defects and roughness, and annealed or melted any cover that was laid at random, which may have ordered. All methods share those structures. Faces and their endings were chosen by their geometry, and not by their energies. drift_lost is 0 for a face that keeps every electron's velocity along it, and 1 for a diffuse one, and it passes 1 where electrons are turned back. One minus it is the specularity that gives a thick film the same resistivity under Fuchs' boundary condition on this crystal's own Fermi surface. That isn't the one that the free-electron formula would fit, nor the share that keeps its wavevector. The added resistivity times the thickness is for one such face on a film that is much thicker than the mean free path, and doesn't depend on that path. Both are means over the current's directions in the face, unless one is named. A point defect's cross-section is the rise in drift_lost over the flat bare face's, times the area for each defect. The atoms are frozen. Left out are roughness on scales beyond the cell, any conduction by surface states or by a covering layer itself, collisions while an electron lingers at the face, and a thin film's own quantised bands. This method missed its lab check. The main method differed from 14 measured rises in resistivity of thin single-crystal films, of 6 elemental metals, by a factor of 1.8 on average (all too low), with a guessed roughness or cover and the other face diffuse. In the one magnet it was over fourfold too low. It differed from 12 measured effects of covering or roughening a face by a factor of 2.0 on average, and on differences between one metal's covers did hardly better than predicting none. Nearly all of those measurements are from one laboratory. No compound has a firm check. Earlier calculations of scattering at faces missed too. For adsorbates in eight small cells, a cutoff of 570 eV, a thicker slab and a denser self-consistent mesh each moved drift_lost by at most 1.5%, four times the summed k-points by at most 3% (but one bare face's by 7%), and a deeper and finer relaxation by at most 6%. Cells 1.5 times as wide moved it by at most 3% for four rough faces and by +13% for an oxidised one, and raised four lone adsorbates' cross-sections by 0 to 23%. A smearing of 0.2 eV can itself change a face's reflections. Quantum wave packets, in tight-binding models fitted to DFT, were run on wide unrelaxed films 4 to 10 nm thick, with a lifetime of 15 fs. Their rise over the bulk's resistivity was the following multiple of this model's for the same finite film: 1.07 to 1.4 for rough Cu(111) and Cu(100), 1.4 to 1.6 for rough Rh(111), 1.6 to 2.4 for rough Mo(100), 0.8 to 0.9 for flat Cu(111), 1.2 to 1.3 for flat Rh(111), and 1.6 to 1.9 for flat Mo(100). On flat Cu(100) they gave a rise of 2 to 4%, where this model gives under 0.5%."], "members": [{"member": "flat and bare", "r²SCAN": 0.688, "PBEsol": 0.713, "LAK": 0.689}, {"member": "one adsorbed O in the cell", "note": "It has one in each 110 Å².", "r²SCAN": 0.805, "PBEsol": 0.818, "LAK": 0.8}, {"member": "about 8 O atoms on each nm², laid at random and annealed", "r²SCAN": 0.945, "PBEsol": 0.963, "LAK": 0.938}, {"member": "about 16 O atoms on each nm², laid at random and annealed", "r²SCAN": 0.839, "PBEsol": 0.846, "LAK": 0.839}], "agreement": {"margin": 0.02, "all methods": {"on_each_member's_sign": {"agree": 4, "disagree": 0}, "on_each_pair's_order": {"agree": 6, "disagree": 0}}, "PBEsol against r²SCAN": {"on_each_member's_sign": {"agree": 4, "disagree": 0}, "on_each_pair's_order": {"agree": 6, "disagree": 0}, "mean_difference": 0.0157, "mean_absolute_difference_as_percent_of_the_mean_size": 1.9, "mean_absolute_difference_in_changes_between_members_as_percent_of_their_mean_size": 7.3}, "LAK against r²SCAN": {"on_each_member's_sign": {"agree": 4, "disagree": 0}, "on_each_pair's_order": {"agree": 6, "disagree": 0}, "mean_difference": -0.00275, "mean_absolute_difference_as_percent_of_the_mean_size": 0.4, "mean_absolute_difference_in_changes_between_members_as_percent_of_their_mean_size": 3.6}}}]}